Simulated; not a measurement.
{"material": "amorphous Co₆₃Fe₂₆B₁₁", "nominal_atomic_percent": {"B": 11.0, "Co": 63.0, "Fe": 26.0}, "how_its_cells_were_made": "The learned potential PET-OMat-S 1.0 cooled 4 melts of about 100 atoms (starting temperature 2600 to 2800 K) at 71 to 76 K/ps, with its pressure corrected to DFT's, to 45% of their starting temperature, and then to 300 K in a few ps. VASP, in r²SCAN at one k-point, with collinear spin from a ferromagnetic start, then relaxed each glass's atoms and volume at 0 K. So fast a quench leaves more disorder than a real glass has, and the composition may really crystallise or unmix.", "cell": "Number 1 of 4. One cell's values scatter about the glass's.", "atoms_in_the_cell": {"B": 11, "Co": 63, "Fe": 26}, "structure": {"method": "A learned potential's quench, relaxed in r²SCAN by VASP.", "cubic_cell_side_angstrom": 10.199, "positions_angstrom": {"B": [[0.47, 2.73, 3.27], [5.26, 7.26, 2.63], [5.39, 1.02, 1.79], [0.88, 2.23, 8.31], [6.96, 4.98, 8.53], [3.54, 5.83, 6.04], [6.35, 3.95, 1.97], [8.4, 4.41, 4.82], [6.73, 0.19, 8.67], [4.37, 8.24, 9.39], [3.95, 8.01, 3.53]], "Co": [[2.56, 0.3, 4.97], [7.85, 2.24, 5.02], [10.04, 2.76, 1.41], [2.17, 3.23, 1.78], [8.06, 6.51, 7.5], [2.38, 2.66, 4.1], [5.76, 2.7, 0.44], [1.08, 0.9, 2.54], [2.88, 2.48, 8.55], [9.57, 0.16, 0.87], [4.5, 2.92, 2.49], [5.63, 2.87, 6.29], [1.48, 1.49, 0.16], [3.99, 7.24, 7.5], [2.02, 5.8, 0.74], [9.4, 2.33, 6.99], [9.5, 2.15, 9.5], [10.14, 7.86, 0.02], [7.42, 1.11, 0.2], [7.86, 8.84, 9.8], [3.75, 1.57, 0.54], [8.75, 0.38, 8.32], [6.07, 7.08, 8.65], [2.61, 9.15, 7.18], [5.1, 1.47, 8.66], [7.04, 7.9, 3.57], [0.94, 4.19, 7.36], [4.13, 6.3, 9.91], [3.89, 1.13, 6.72], [6.06, 7.61, 0.85], [6.91, 5.82, 2.43], [0.69, 7.18, 2.16], [9.74, 5.33, 0.98], [8.56, 7.62, 1.71], [4.02, 4.31, 4.4], [10.14, 3.53, 5.02], [0.69, 6.92, 4.54], [5.14, 3.89, 8.51], [9.61, 9.08, 3.38], [9.67, 5.65, 6.11], [0.84, 4.77, 2.99], [0.78, 8.94, 5.5], [6.08, 7.8, 6.09], [9.05, 6.11, 3.5], [5.2, 9.39, 2.7], [8.69, 7.96, 5.38], [3.68, 3.96, 0.2], [1.59, 9.29, 1.07], [1.85, 4.98, 5.25], [8.99, 4.31, 8.56], [0.81, 0.43, 7.05], [2.95, 7.7, 5.26], [6.84, 2.06, 2.59], [7.58, 4.14, 6.63], [3.53, 3.73, 6.56], [3.19, 10.01, 9.33], [5.0, 6.4, 4.41], [5.13, 9.36, 7.86], [1.15, 3.86, 9.79], [1.59, 6.73, 6.94], [6.04, 5.12, 0.17], [0.33, 1.18, 4.75], [7.04, 10.12, 4.32]], "Fe": [[8.87, 0.07, 5.86], [8.04, 6.36, 9.93], [6.34, 4.01, 4.17], [4.66, 9.34, 5.13], [3.58, 8.09, 1.33], [0.72, 9.88, 9.14], [8.91, 1.21, 3.02], [2.88, 5.17, 8.32], [2.71, 6.27, 3.22], [7.25, 2.53, 8.39], [7.39, 9.71, 1.92], [1.96, 8.82, 3.35], [6.49, 0.72, 6.55], [8.56, 3.83, 2.88], [1.74, 2.34, 6.31], [7.53, 8.81, 7.44], [4.52, 5.28, 2.07], [2.19, 7.7, 9.23], [5.4, 9.86, 0.16], [9.97, 8.17, 7.57], [3.37, 0.66, 2.66], [7.28, 6.08, 5.09], [0.35, 6.01, 8.85], [5.13, 1.56, 4.39], [7.96, 3.76, 0.47], [5.51, 5.45, 6.77]]}}, "density": {"method": "The volume that VASP's r²SCAN gave after the learned potential's quench.", "known_error": "Against 31 measured amorphous metals it was 3% high on average, and its root-mean-square error in a change was 9%.", "g_per_cm3": 8.27}}